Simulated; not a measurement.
{"formula": "Cu2InAlS4", "space_group": "I-4", "property": "Seebeck coefficient against doping and temperature", "of": {"carriers": "electrons"}, "method": {"name": "Boltzmann equation at a constant relaxation time, on HSE06's bands with spin–orbit coupling, as our own script fitted them to its levels and r²SCAN's", "program": "The DFT code and BoltzTraP2 26.3.1", "known_error": "In our only tests with gaps over 1 eV in r²SCAN, on three oxides and TiCoSb, whose gaps reach 2.2 eV, it fell short of all 14 measured coefficients, typically by a third."}, "notes": ["BoltzTraP2 interpolated the bands from 306 k-points that symmetry leaves distinct, and misses further points near the edges by about 1 meV.", "Each mass is that of one parabolic band with as many electrons and the same conductivity or Seebeck coefficient.", "The values without an axis are for grains of all orientations side by side.", "While one sign of carrier conducts, the coefficient depends on how the relaxation time changes with energy, and not on its length. The second set of values has scattering in proportion to the density of states, which in doped crystals missed measurements by more, nearly always falling short, and sometimes had the wrong sign.", "The highest power factor is sought among the dopings of 10¹⁷ to 10²¹ per cm³ that give the coefficient the carriers' own sign, and leave the Fermi level within 0.5 eV of the gap.", "Doping only moves the Fermi level in the static crystal's bands, which is crude at 10²¹ per cm³. Phonon drag and polarons are left out, and whether the crystal can be so doped or so heated isn't calculated.", "The remaining notes are on the crystal's structure and ground state.", "r²SCAN puts Cu's and Ag's filled d levels too high, so such a compound's gap is typically 0.6 to 1.1 eV too narrow, and can close."], "caution": "Some of these results are doubtful; see the notes after them.", "values": {"net_doping_per_cm3": [1e+18, 1e+19, 1e+20, 1e+21], "seebeck_coefficient_microvolt_per_K": {"300 K": [-300, -127, -34, null], "600 K": [-392, -204, -68, null], "900 K": [-448, -256, -100, null]}, "seebeck_coefficient_with_scattering_by_density_of_states_microvolt_per_K": {"300 K": [-249, -86, -12, null], "600 K": [-336, -152, -27, null], "900 K": [-388, -197, -45, null]}, "seebeck_coefficient_by_axis_microvolt_per_K": {"a": {"300 K": [-300, -127, -34, null], "600 K": [-392, -204, -68, null], "900 K": [-449, -256, -101, null]}, "c": {"300 K": [-300, -126, -34, null], "600 K": [-391, -203, -66, null], "900 K": [-447, -254, -97, null]}}, "conductivity_over_relaxation_time_1e18_per_ohm_m_s": {"300 K": [0.12, 1.2, 9.2, null], "600 K": [0.11, 1.1, 8.9, null], "900 K": [0.1, 1.0, 8.5, null]}, "conductivity_over_relaxation_time_by_axis_1e18_per_ohm_m_s": {"a": {"300 K": [0.13, 1.2, 9.6, null], "600 K": [0.12, 1.1, 9.4, null], "900 K": [0.11, 1.1, 9.0, null]}, "c": {"300 K": [0.11, 1.1, 8.3, null], "600 K": [0.1, 1.0, 8.0, null], "900 K": [0.095, 0.92, 7.6, null]}}, "fermi_level_above_the_conduction_band_bottom_eV": {"300 K": [-0.02, 0.06, 0.3, null], "600 K": [-0.1, 0.03, 0.29, null], "900 K": [-0.21, -0.02, 0.27, null]}, "conductivity_mass_in_electron_masses": {"300 K": [0.23, 0.24, 0.31, null], "600 K": [0.25, 0.26, 0.32, null], "900 K": [0.27, 0.28, 0.33, null]}, "seebeck_mass_in_electron_masses": {"300 K": [0.22, 0.22, 0.25, null], "600 K": [0.23, 0.23, 0.25, null], "900 K": [0.23, 0.24, 0.26, null]}, "highest_power_factor_over_relaxation_time_1e10_W_per_m_K2_s": {"300 K": 1.9, "600 K": 5.1, "900 K": 8.9}, "doping_at_that_power_factor_per_cm3": {"300 K": 9e+18, "600 K": 3e+19, "900 K": 5e+19}, "seebeck_coefficient_at_that_power_factor_microvolt_per_K": {"300 K": -134, "600 K": -139, "900 K": -138}, "gap_of_these_bands_eV": 2.06}, "structure": {"cell": {"a": 5.406, "c": 10.805}, "sites": [["Cu", "2a", 0, 0, 0], ["Cu", "2c", 0, 0.5, 0.25], ["In", "2b", 0, 0, 0.5], ["Al", "2d", 0, 0.5, 0.75], ["S", "8g", 0.2319, 0.2399, 0.8674]], "relaxed_in": "r²SCAN", "starting_structure": "a calculated one from the Materials Project"}, "ground_state": {"method": "r²SCAN", "program": "dft", "energy_above_hull_meV_per_atom": 5, "magnetic_order": "none"}, "notes_on_the_results": {"notes": ["The bands are r²SCAN's, corrected by a fit to HSE06's own levels at 50 k-points. Near the edges the fit misses a point that is left out of it by about 4 meV, on average.", "The bands have a gap of 2.06 eV, against a gap of 1.15 eV in r²SCAN with spin–orbit coupling.", "Within 0.3 eV of their bottom, the conduction bands have minima at Γ (one valley).", "A null Seebeck coefficient at one doping is where the Fermi level would lie over 0.5 eV beyond the gap, which wasn't calculated."]}, "run_times": {"this_property": ["r²SCAN+SOC single point with band energies, 5 runs (8 atoms, 75 k-points): from 5 s (bands at 17 k-points) to 17 s (bands at 100 k-points) on 16 vCPUs, summing to 58 s.", "r²SCAN+SOC single point with band energies, 2 runs (8 atoms, 75 k-points): 9 s (bands at 8 k-points) and 10 s (bands at 5 k-points) on 4 vCPUs (AMD EPYC 9R45).", "Gaussian-process model of a hybrid's correction to the bands, 3 runs: 2 s each on 4 vCPUs, summing to 6 s.", "HSE06+SOC single point with band energies, 2 runs (8 atoms, 32 k-points, light settings): 60 s (bands at 19 k-points) and 1.9 min (bands at 23 k-points) on 16 vCPUs.", "BoltzTraP2, band interpolation and Boltzmann transport (8 atoms, 12 bands, 306 irreducible k-points): 16 s on 4 vCPUs (Intel Xeon).", "BoltzTraP2, band interpolation and search for valleys (8 atoms, 12 bands, 306 irreducible k-points): 23 s on 4 vCPUs (Intel Xeon).", "Together these used 65 vCPU-minutes."]}}